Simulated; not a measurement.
{"formula": "AgC6F5", "space_group": "Cmcm", "property": "refractive index and optical absorption", "method": {"name": "r²SCAN+rVV10 by independent particles, moved to HSE06's gap, without excitons, local fields, phonons or spin–orbit coupling", "program": "dft", "known_error": "In our tests on 54 crystals with direct gaps over 1.2 eV, it missed the refractive index measured below the gap by 3% on average, while Abbe numbers were about a quarter too high, and absorption near the edge was often only half the measured."}, "notes": ["Local fields would lower the index and the absorption most for light polarised perpendicular to its chains.", "The onsets share the error of HSE06's gap. In our tests on 80 compounds of Cu or Ag, HSE06 missed the measured gap by 0.35 eV on average, and was usually too narrow.", "Coordinates of k are in the reciprocal axes of the conventional cell.", "The remaining notes are on the crystal's structure and ground state.", "r²SCAN+rVV10 puts Cu's and Ag's filled d levels too high, so such a compound's gap is typically 1 to 2 eV too narrow, and can close."], "structure": {"cell": {"a": 9.678, "b": 11.279, "c": 5.517}, "sites": [["Ag", "4a", 0, 0, 0], ["C", "4c", 0, 0.1503, 0.25], ["C", "4c", 0, 0.4008, 0.25], ["C", "8g", 0.1216, 0.2168, 0.25], ["C", "8g", 0.1239, 0.3393, 0.25], ["F", "4c", 0, 0.5186, 0.25], ["F", "8g", 0.2429, 0.3996, 0.25], ["F", "8g", 0.245, 0.1619, 0.25]], "relaxed_in": "r²SCAN+rVV10", "starting_structure": "a measured one from the Crystallography Open Database"}, "values": {"refractive_index_at_long_wavelengths": 1.81, "electronic_permittivity": 3.28, "refractive_index_at_589_nm": 1.87, "refractive_index_at_589_nm_by_polarisation": {"along a": 1.9, "along b": 2.04, "along c": 1.65}, "birefringence_at_long_wavelengths": 0.349, "birefringence_at_589_nm": 0.39, "abbe_number": 19, "onset_of_direct_absorption_at_1_per_μm_eV": 4.53, "onset_above_band_gap_eV": 0.53, "onset_of_direct_absorption_at_10_per_μm_eV": 4.61, "direct_absorption_at_589_nm_per_μm": 0, "efficiency_of_an_ideal_solar_cell_0.5_μm_thick_by_direct_absorption_percent": 0.0}, "ground_state": {"method": "r²SCAN+rVV10", "program": "dft", "energy_above_hull_meV_per_atom": 391, "magnetic_order": "none"}, "notes_on_the_results": {"notes": ["Every transition is moved up by 0.87 eV, which makes the least direct gap 4.53 eV, as in HSE06. The band gap in HSE06 is 3.99 eV, and without phonons nothing is absorbed between the two.", "The transition across r²SCAN+rVV10's least direct gap, at a point near k = (0, 0.89, 0.2), is weak: its Kane energy 2|p|²/m is 0.76 eV, as a mean over polarisations (0.00 along a, 0.45 along b and 1.8 along c). The first transition at that point whose mean Kane energy is 1 eV or more lies 0.36 eV higher. But absorption is strong just above that gap, so the transition across the least direct gap doesn't describe the edge.", "The polarisations' onsets lie close together: their spread, from where one reaches 1 per μm to where all do, is 0.05 eV.", "Up to 12 eV, the mean ε₂, smoothed, has 5 peaks, of which the lowest in energy and the most prominent are 6.6 at 5.2 eV, 6.2 at 6.2 eV, 1.5 at 7.9 eV and 1.1 at 10.3 eV."]}, "run_times": {"this_property": ["HSE06 single point with band energies (24 atoms, 16 k-points, bands at 2 k-points): 42 s on 16 vCPUs (Intel Xeon).", "r²SCAN+rVV10 single point with independent-particle optics, 2 runs (24 atoms, 54 k-points): 48 s (1 k-point for the optics, 40 empty bands) and 7.0 min (68 empty bands) on 4 vCPUs (AMD EPYC).", "Together these used 43 vCPU-minutes."]}}